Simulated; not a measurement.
{"formula": "Rb6I2BrCl3", "space_group": "C2/m", "property": "electric field gradients and quadrupole couplings", "method": {"name": "r²SCAN+rVV10", "program": "dft", "known_error": "In our tests on 74 crystals, 83 quadrupole couplings of various elements lay typically 10% from the measured ones, and within 25% four times in five, though small ones can be far off."}, "notes": ["The gradients are for atoms at rest. Vzz is the tensor's principal value of largest size. A coupling is the size of eQVzz/h, for the isotope's tabulated quadrupole moment Q (Stone, IAEA, INDC(NDS)-0833, 2021). A site's number counts its element's sites in the structure's order.", "Spin–orbit coupling is left out, which can move the gradients at and beside I. In our tests it moved some heavy elements' by next to nothing, and Bi's in Bi₂Se₃ by over half.", "The remaining notes are on the crystal's structure and ground state.", "The gap of a halide in r²SCAN+rVV10 is typically 25 to 35% too narrow, by our tests.", "With spin–orbit coupling a gap in r²SCAN+rVV10 is usually too narrow, so it needn't be nearer the real one than the gap without."], "structure": {"cell": {"a": 21.12, "b": 4.835, "c": 9.699, "beta": 103.49}, "sites": [["Rb", "4i", 0.1592, 0, 0.6016], ["Rb", "4i", 0.1688, 0, 0.0646], ["Rb", "4i", 0.4934, 0, 0.253], ["I", "4i", 0.3333, 0, 0.6663], ["Br", "2a", 0, 0, 0], ["Cl", "2c", 0, 0, 0.5], ["Cl", "4i", 0.3325, 0, 0.1641]], "relaxed_in": "r²SCAN+rVV10", "starting_structure": "a calculated one from the Alexandria database"}, "values": {"sites": {"Rb1": {"Vzz_1e21_V_per_m2": 0.51, "asymmetry": 0.69, "isotope": "87Rb", "quadrupole_coupling_size_MHz": 1.65, "highest_NQR_line_MHz": 0.889}, "Rb2": {"Vzz_1e21_V_per_m2": 0.88, "asymmetry": 0.51, "isotope": "87Rb", "quadrupole_coupling_size_MHz": 2.85, "highest_NQR_line_MHz": 1.49}, "Rb3": {"Vzz_1e21_V_per_m2": -0.71, "asymmetry": 0.21, "isotope": "87Rb", "quadrupole_coupling_size_MHz": 2.29, "highest_NQR_line_MHz": 1.15}, "I": {"Vzz_1e21_V_per_m2": 3.35, "asymmetry": 0.3, "isotope": "127I", "quadrupole_coupling_size_MHz": 55.7, "highest_NQR_line_MHz": 16.4}, "Br": {"Vzz_1e21_V_per_m2": 2.18, "asymmetry": 0.55, "isotope": "79Br", "quadrupole_coupling_size_MHz": 16.2, "highest_NQR_line_MHz": 8.52}, "Cl1": {"Vzz_1e21_V_per_m2": -0.95, "asymmetry": 0.14, "Vzz_axis": "at 38° to its shortest bond (to Rb)", "isotope": "35Cl", "quadrupole_coupling_size_MHz": 1.89, "highest_NQR_line_MHz": 0.946}, "Cl2": {"Vzz_1e21_V_per_m2": -0.73, "asymmetry": 0.14, "Vzz_axis": "at 52° to its shortest bond (to Rb)", "isotope": "35Cl", "quadrupole_coupling_size_MHz": 1.44, "highest_NQR_line_MHz": 0.723}}}, "ground_state": {"method": "r²SCAN+rVV10", "program": "dft", "energy_above_hull_meV_per_atom": 17, "magnetic_order": "none"}, "notes_on_the_results": {"notes": ["By Löwdin's projections, Cl1's p orbital along the axis of Vzz holds 1.94 electrons, and the two across it 1.94 each on average; Cl2's p orbital along the axis of Vzz holds 1.94 electrons, and the two across it 1.94 each on average. These counts move charge from anions to cations, so they compare only between sites with like neighbours, and to about 0.03 electron. In our tests an imbalance of under 0.2 electron followed the gradient poorly."]}, "run_times": {"this_property": ["r²SCAN+rVV10 single point with electric field gradients (12 atoms, 96 k-points): 23 s on 16 vCPUs (Intel Xeon).", "r²SCAN+rVV10 single point (12 atoms, 96 k-points): 17 s on 16 vCPUs (Intel Xeon).", "Together these used 11 vCPU-minutes."]}}